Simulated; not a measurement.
{"formula": "Ca3Ga3SbSi2O14", "space_group": "P321", "property": "surface energy and band edges", "of": {"face": "(1 0 -1 1)", "terminations": ["half a plane of O, with Ga at 0.13 Å beneath it as cut", "half a plane of O, with Ca at 0.13 Å beneath it as cut"]}, "method": {"name": "r²SCAN on a slab", "program": "dft"}, "notes": ["The cut leaves half of one plane on each side, and a face that ends in a whole plane can have very different values.", "The cut breaks 11.5 Ca–O (2.38 to 2.88 Å), 4.3 Ga–O (1.83 Å) and 1.4 Si–O (1.65 Å) bonds per nm², for the two new faces together.", "The slab's two sides differ, so its energy and stress are their means, and any pair of numbers is in the order of the terminations.", "The slab is bare and stoichiometric. A learned potential (PET-OMat) chose its cut.", "The values leave out spin–orbit coupling.", "The remaining notes are on the crystal's structure and ground state.", "The gap in r²SCAN is typically 20 to 30% too narrow, by our tests."], "caution": "Some of these results are doubtful; see the notes after them.", "structure": {"cell": {"a": 8.099, "c": 4.994}, "sites": [["Ca", "3e", 0.4265, 0, 0], ["Ga", "3f", 0.7467, 0, 0.5], ["Sb", "1a", 0, 0, 0], ["Si", "2d", "1/3", "2/3", 0.4512], ["O", "2d", "1/3", "2/3", 0.7712], ["O", "6g", 0.0857, 0.2256, 0.7661], ["O", "6g", 0.156, 0.68, 0.3128]], "relaxed_in": "r²SCAN", "starting_structure": "a calculated one from the Materials Cloud three-dimensional crystals database, as copied in the data set Massive Atomic Diversity", "slab": {"atoms": 115, "thickness_A": 20.3, "surface_cell": {"a": 8.1, "b": 9.51, "gamma": 64.8}}}, "values": {"mean_surface_energy_J_per_m2": null, "ionisation_energy_eV": null, "electron_affinity_eV": null}, "ground_state": {"method": "r²SCAN", "program": "dft", "energy_above_hull_meV_per_atom": 0, "magnetic_order": "none"}, "notes_on_the_results": {"notes": ["As cut, the slab has an electric field inside, from a polar cut or from charge that passes between its sides, and it wasn't relaxed. Another termination of this face needn't have one. Such a field tilts a slab's levels, and makes its energy depend on its thickness. So its figures are unreliable, and none is given as a value."], "on_the_method": {"known_error": "None applies, since it gives no value."}}, "run_times": {"this_property": ["The learned potential PET-OMat, first guess at the structure, which DFT may not use (23 atoms): 9 s on 4 vCPUs (Intel Xeon).", "The learned potential PET-OMat, screening and relaxations of candidate slabs, 5 runs (at most 128 atoms): from 94 s (1 face) to 7.8 min (12 faces) on 16 vCPUs, summing to 16 min.", "r²SCAN relaxation in a fixed cell, 6 runs (cell with vacuum): from 38 s (46 atoms, 8 k-points, 7 steps) to 7.0 min (115 atoms, 24 k-points, 7 steps) on 16 vCPUs, summing to 14 min.", "r²SCAN single point, 22 runs: from 31 s (46 atoms, 15 k-points, cell with vacuum) to 8.5 min (138 atoms, 36 k-points, cell with vacuum) on 16 vCPUs (AMD EPYC), summing to 76 min.", "r²SCAN single point, 7 runs: from 21 s (23 atoms, 60 k-points) to 76 s (23 atoms, 108 k-points) on 4 vCPUs (AMD EPYC), summing to 5.1 min.", "r²SCAN single point with band energies, 2 runs (bands at 22 k-points, cell with vacuum): 1.7 min (69 atoms, 15 k-points) and 12 min (115 atoms, 44 k-points) on 16 vCPUs (AMD EPYC).", "r²SCAN single point with band energies, 2 runs (23 atoms, 36 k-points, bands at 1 k-point): 17 to 19 s each on 4 vCPUs (AMD EPYC).", "HSE06 single point with band energies (23 atoms, 36 k-points, bands at 2 k-points): 45 s on 16 vCPUs (AMD EPYC).", "HSE06 single point (46 atoms, 6 k-points, cell with vacuum): 10 min on 16 vCPUs (AMD EPYC).", "HSE06 single point (69 atoms, 10 k-points, cell with vacuum): 5.9 min on 16 vCPUs (AMD EPYC).", "Together these used 37 vCPU-hours.", "These runs were for 7 cuts of its faces together."]}}